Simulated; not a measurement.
{"formula": "Ta4N5", "space_group": "I4/m", "property": "dilute substitutional solute", "of": {"solute": "Ge"}, "method": {"name": "r²SCAN supercell, relaxed in a fixed cell and corrected for its strain", "program": "dft", "known_error": "In pure non-magnetic metals, plain r²SCAN missed 22 measured heats of solution by 0.13 eV on average and up to 0.5, 32 changes of volume by 0.6 Å³ and up to 3.8, with transition metals' the worst, and 18 bindings with a vacancy by 0.07 eV and up to 0.2, and all three heats at saturation were 0.3 to 0.7 eV too high; no compound was checked."}, "notes": ["One atom of Ge took the place of one of Ta or N in a supercell of 72 atoms that repeats every 9.7 Å, and the atoms were relaxed in the fixed cell. Each of three unlike sites was calculated.", "An element's sites are numbered in the order in which the structure lists them.", "The values leave out spin–orbit coupling."], "structure": {"cell": {"a": 6.862, "c": 4.267}, "sites": [["Ta", "8h", 0.1055, 0.2832, 0], ["N", "2a", 0, 0, 0], ["N", "8h", 0.1915, 0.5916, 0]], "relaxed_in": "r²SCAN", "starting_structure": "a calculated one from the Materials Project"}, "values": {"replaces": "Ta", "heat_of_solution_from_its_element_eV": 3.1, "chemical_potential_of_the_replaced_atom_for_that_heat_from_its_element_eV": -1.7, "heat_of_solution_at_saturation_eV": 3.1, "change_of_volume_Å3_per_solute_atom": -0.5}, "ground_state": {"method": "r²SCAN", "program": "dft", "energy_above_hull_meV_per_atom": 52, "magnetic_order": "none"}, "notes_on_the_results": {"notes": ["Its heat of solution on Ta is 3.10 eV, counted from Ge (space group Fd-3m). By these energies the host lies above a mixture of other phases, and so can't grow in equilibrium. The conditions that those would set stand in for its growth, with a chemical potential, counted from the element at 0 K, of −1.70 eV for Ta. Those conditions are richer in its gas than 1 bar at 1000 K, so that limit isn't kept here. The heat would be 4.75 eV on N2 and 5.33 eV on N1. None of the compounds of Ge that were calculated would form first in that growth, so the heat at saturation is the same. The higher the heat at saturation, the less dissolves. The host lies 52 meV per atom above its competing phases of other formulas, and is taken as level with them for the chemical potentials, which is a convention: setting them by the host and some of those phases could move a heat by many times that much.", "With the Ge on Ta, relaxing moves the nearest atoms: 6 N by 0.09 Å inwards on average. The Ge ends 0.07 Å off the site, and as nearest neighbours has 6 N at 2.03 to 2.08 Å. By the cell's stress and the host's bulk modulus, each atom of Ge would shrink the crystal by 0.5 Å³, or 5% of a mean atom's volume. This state has no moments, and no run started with one on the solute.", "On N2 the Ge would change the volume by +9.4 Å³, ends 0.84 Å off the site, and has 4 Ta at 2.38 to 2.47 Å and 4 N at 2.63 to 2.71 Å. On N1 it would change the volume by +13.8 Å³, and has 4 Ta at 2.39 Å.", "No site between the atoms was calculated. Each cell was relaxed again after the Ge had been pushed 0.3 Å off its place, so that no symmetry could hold it. That gained no more than 0.02 eV. A lower form may still have been missed. Zero-point motion and the entropy of vibrations are left out."]}, "run_times": {"this_property": ["Choice of a supercell: 4 s on 16 vCPUs (AMD EPYC).", "r²SCAN single point (9 atoms, 1,600 k-points): 30 s on 16 vCPUs (AMD EPYC).", "r²SCAN single point, 8 runs: from 19 s (9 atoms, 1,600 k-points) to 3.1 min (72 atoms, 200 k-points) on 16 vCPUs (AMD EPYC), summing to 10 min.", "r²SCAN relaxation in a fixed cell, 9 runs (72 atoms, 3×3×3 k-mesh): from 24 s to 92 s (both of those: 8 steps) on 16 vCPUs (AMD EPYC), summing to 8.9 min.", "Together these used 5.3 vCPU-hours.", "Its runs, timed or not, include those on the perfect crystal, but not any shared ones behind its elements' energies and its competing phases."]}}